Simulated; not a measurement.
{"formula": "ZnBe3Te4", "space_group": "P-43m", "property": "refractive index and optical absorption", "method": {"name": "r²SCAN by independent particles, moved to HSE06's gap, without excitons, local fields, phonons or spin–orbit coupling", "program": "dft", "known_error": "In our tests on 54 crystals with direct gaps over 1.2 eV, it missed the refractive index measured below the gap by 3% on average, while Abbe numbers were about a quarter too high, and absorption near the edge was often only half the measured."}, "notes": ["The onsets share the error of HSE06's gap. In our tests on 150 semiconductors to which it gave 1 to 4 eV, HSE06 missed the measured gap by 0.3 eV on average, and was up to about 1 eV too narrow in ionic ones.", "The remaining notes are on the crystal's structure and ground state.", "The gap in r²SCAN is typically 20 to 30% too narrow, by our tests.", "With spin–orbit coupling a gap in r²SCAN is usually too narrow, so it needn't be nearer the real one than the gap without."], "caution": "Some of these results are doubtful; see the notes after them.", "structure": {"cell": {"a": 5.777}, "sites": [["Zn", "1a", 0, 0, 0], ["Be", "3c", 0, 0.5, 0.5], ["Te", "4e", 0.2596, 0.2596, 0.2596]], "relaxed_in": "r²SCAN", "starting_structure": "a calculated one, made by putting other elements into a structure from the Materials Project or the Crystallography Open Database and relaxing it with the learned potential PET-OMat"}, "values": {"refractive_index_at_long_wavelengths": 2.62, "electronic_permittivity": 6.87, "refractive_index_at_589_nm": 2.79, "abbe_number": null, "onset_of_direct_absorption_at_1_per_μm_eV": 3.31, "onset_above_band_gap_eV": 0.6, "onset_of_direct_absorption_at_10_per_μm_eV": 4.18, "direct_absorption_at_589_nm_per_μm": 0, "efficiency_of_an_ideal_solar_cell_0.5_μm_thick_by_direct_absorption_percent": 4.1}, "ground_state": {"method": "r²SCAN", "program": "dft", "energy_above_hull_meV_per_atom": 17, "magnetic_order": "none"}, "notes_on_the_results": {"notes": ["Every transition is moved up by 0.45 eV, which makes the least direct gap 2.71 eV, as in HSE06. That is also its band gap.", "The transition across r²SCAN's least direct gap, at Γ, is allowed: its Kane energy 2|p|²/m is 1.4 eV, as a mean over polarisations. That is summed over the 3 transitions within about 0.03 eV of the lowest.", "Direct absorption that is under 1 per μm, but can still matter in a thick piece, begins at the least direct gap of 2.71 eV.", "Up to 10 eV, the mean ε₂, smoothed, has a peak of 23 at 5.6 eV.", "The index rises by 0.1348 from 656 to 486 nm, for an Abbe number of 13.2, which doesn't count, since the crystal absorbs at or near those wavelengths.", "Sunlight (AM1.5G) offers 3.9 mA/cm² above the band gap of 2.71 eV, of which a film 500 nm thick on a mirror, with no reflection at its front, absorbs 1.9. With only the radiative loss of a perfect absorber with that gap, a film's efficiency would be 4.1%.", "Spin–orbit coupling, which is left out, narrows the least direct gap by 0.31 eV, and may move the onsets by as much. A solar cell's efficiency could be far from this one."]}, "run_times": {"this_property": ["HSE06 single point (8 atoms, 54 k-points): 14 s on 16 vCPUs (AMD EPYC).", "r²SCAN single point with independent-particle optics, 2 runs (8 atoms, 5×5×5 k-mesh): 7 s (1 k-point for the optics, 15 empty bands) and 41 s (36 empty bands) on 4 vCPUs (AMD EPYC).", "Together these used 6.9 vCPU-minutes."]}}